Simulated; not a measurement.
{"material": "P6₃/mmc C(0001) on Cmcm V₂B₃(111)", "family": "joints between two conductors", "design": {"substrate": "V2B3", "film": "C P6_3/mmc", "fit": 1}, "method": "One abrupt interface between two stoichiometric slabs in vacuum, at 0 K, with the film strained to the substrate. Indices are on the axes of each space group's standard setting. Each crystal was relaxed beforehand in r²SCAN+rVV10 in VASP. The learned potential PET-MAD ranked its faces and endings, and with D3 chose the arrangement, and but for magnetic metals and some other magnets set the film's thinning and inner displacements and each slab's far face, which DFT holds as they are. r²SCAN+rVV10 in our DFT code (PAW, 480 eV, dipole correction) relaxed up to 6 Å on each side of the interface, and the same atoms of each slab alone, for up to three pairs of endings. The values are those of the pair with the highest work of separation less the cost of its two cuts, which is the potential's less what the bare slabs gain in DFT.", "check_against_measurements": {"summary": "The works were compared with published values for 30 pairs. The 6 pairs of solid elements, whose values rest on estimated surface energies, were 0.27 J/m² off (root mean square), but the 24 of a metal on a carbide, nitride or boride, mostly measured as liquid drops and then raised by 28% (the median by which the solid metals' calculated surface energies exceed their liquids' measured surface tensions), were 1.3 J/m² too high on average, and their differences hardly beat predicting none (1.15 against 1.26 J/m²). The work functions of 41 faces, nearly all of elements, were 0.31 eV off, and 0.11 eV too low on average. Works between other compounds, and the distance, are unchecked. About a fifth of the library was added after this comparison: most of its magnets, ordered alloys and semimetals, every crystal of over 24 atoms, and those with Pr, Nd or a noble gas.", "properties": {"work of separation": {"bar": "missed, with an error in a change of 1.18 J/m², against a bar of 0.45 and 1.44 for predicting no change", "least_change_taken_as_resolved": "1.45 J/m²"}, "contact potential": {"bar": "missed, with an error in a change of 0.41 eV, against a bar of 0.30 and 0.82 for predicting no change", "least_change_taken_as_resolved": "0.45 eV"}}}, "warnings": ["Nothing tests how far the two crystals would react in time, or whether this interface could be grown. Other faces, endings or oxygen contents can give very different values."], "caution": "Some of these results are doubtful; see the notes after them.", "substrate": {"formula": "V2B3", "space_group": "Cmcm", "lattice_lengths_A": [3.02, 18.328, 2.968], "face": "(111)", "cells_in_the_ending": 1, "outer_planes_before_relaxing": "V₂B, B at 0.3 Å, VB₂ at 0.8 Å, VB₂ at 1.6 Å", "on_the_relaxed_bare_face": "each element's outermost atom lies at a depth of 0.0 Å for B and 0.1 Å for V", "bare_work_function_eV": 4.83}, "film": {"formula": "C", "space_group": "P6_3/mmc", "lattice_lengths_A": [2.456, 2.456, 6.64], "face": "(0001)", "cells_in_the_ending": 1, "outer_planes_before_relaxing": "C₂, C₂ at 3.3 Å", "note": "The lattice lengths are the unstrained crystal's, and the bare levels the strained film's.", "bare_work_function_eV": 4.27}, "fit": "15 cells of C(0001) on 2 of V₂B₃(111), with [1-100] along [10-1], in 78.1 Å² and 220 atoms; the film is strained by +0.2% and −0.5% in the plane and +0.2% along its normal", "values": {"work_of_separation_J_per_m2": 0.45, "shortest_distance_across_A": 2.49, "contact_potential_eV": -0.56}, "standard_errors": {"work_of_separation_J_per_m2": 0.03, "contact_potential_eV": 0.17, "shortest_distance_across_A": 0.28}, "definitions": {"work_of_separation_J_per_m2": "The energy to part the interface into two relaxed slabs, with the film still strained.", "shortest_distance_across_A": "The shortest distance between an atom of the substrate and one of the film.", "contact_potential_eV": "The film's work function less the substrate's, on the bare faces that join.", "standard_errors": "Rough allowances for tied endings, a field in a slab, charge in r²SCAN's bands or a semimetal's gap on the k-mesh. They aren't statistical, and leave out the method's own error."}, "search": ["the learned potential PET-MAD, with D3's dispersion, relaxed 48 placings of 3 pairs of endings, and has a work of separation of 0.29 J/m² for this one", "V₂B₃ ends, before relaxing and in one cell of its face, in V₂B, B at 0.3 Å, VB₂ at 0.8 Å, VB₂ at 1.6 Å", "C ends, before relaxing and in one cell of its face, in C₂, C₂ at 3.3 Å"], "other_endings": ["in the same DFT with V₂B₃ ending in VB₂, V₂B at 0.7 Å, B at 0.9 Å, VB₂ at 1.4 Å, which ranks 0.01 J/m² behind: contact potential −0.50 eV and work of separation 0.43 J/m², with a bare work function of 4.77 eV for V₂B₃ and C–B nearest across (its joined cell's furthest atom, of B, moved 0.22 Å)", "in the same DFT with V₂B₃ ending in VB₂, VB₂ at 0.9 Å, V₂B at 1.5 Å, B at 1.7 Å, which ranks 0.04 J/m² behind: contact potential −0.40 eV and work of separation 0.40 J/m², with a bare work function of 4.68 eV for V₂B₃ and C–B nearest across (its joined cell's furthest atom, of B, moved 0.30 Å)", "another pair of endings ties with the first, in this ranking or in the potential's alone, so its values could have come first"], "bonding": "shortest distance across 2.49 Å (C–V, the film's atom first); contacts within 1.17 times their covalent radii and 0.7 Å of both atoms' shortest: C–V 5.1 per nm² at 2.49–2.60 Å", "structure": {"cell_A": [[4.235, 0.0, 0.0], [2.08, 18.45, 0.0], [0.0, 0.0, 38.4]], "symbols": "B V B B V B B V V B B V B B V B B V V B B V B B V B B V V B B V B B V B B V V B B V B B V B B V V B B V B B V B B V V B B V B B V B B V V B B V B B V B B V V B B V B B V B B V V B B V B B V B B V V B C C C C C C C C C C C C C C C C C C C C C C C C C C C C C C C C C C C C C C C C C C C C C C C C C C C C C C C C C C C C C C C C C C C C C C C C C C C C C C C C C C C C C C C C C C C C C C C C C C C C C C C C C C C C C C C C C C C C C C C C", "substrate_atoms": 100, "positions_from_the_learned_potential_A": [[0.35, 1.73, 7.63], [2.38, 2.53, 7.87], [4.57, 3.37, 7.84], [2.45, 8.23, 8.38], [4.5, 9.15, 8.56], [3.47, 0.68, 8.33], [3.49, 4.26, 8.82], [1.37, 4.86, 9.07], [3.47, 6.54, 9.25], [1.36, 7.19, 9.15], [2.5, 1.45, 9.71], [0.37, 2.31, 9.85], [2.49, 3.18, 9.91], [4.6, 7.98, 10.44], [2.48, 8.86, 10.58], [1.44, 0.48, 10.66], [1.44, 3.98, 11.05], [3.56, 4.66, 11.12], [1.44, 6.28, 11.3], [3.55, 6.95, 11.38], [0.41, 1.22, 11.81], [2.53, 2.07, 11.91], [0.41, 2.93, 12.0], [2.53, 7.75, 12.55], [4.64, 8.61, 12.65], [3.6, 0.24, 12.75], [3.6, 3.74, 13.14], [1.49, 4.4, 13.22], [3.61, 6.03, 13.4], [1.48, 6.7, 13.47], [2.58, 0.97, 13.91], [0.45, 1.82, 14.0], [2.58, 2.68, 14.1], [4.68, 7.51, 14.64], [2.57, 8.37, 14.72], [4.68, 9.23, 14.87], [1.53, 3.47, 15.25], [3.66, 4.18, 15.3], [1.53, 5.77, 15.47], [3.63, 6.47, 15.58], [0.53, 0.72, 16.16], [2.65, 1.58, 16.05], [0.52, 2.43, 16.32], [2.62, 7.29, 16.92], [4.76, 8.06, 16.73], [2.56, 8.97, 16.93], [3.66, 3.32, 17.3], [1.6, 3.97, 17.34], [3.71, 5.52, 17.52], [1.54, 6.16, 17.59], [3.51, 10.96, 7.63], [5.54, 11.76, 7.87], [3.5, 12.6, 7.84], [5.61, 17.45, 8.38], [3.42, 18.37, 8.56], [2.39, 9.9, 8.33], [2.41, 13.49, 8.82], [4.52, 14.08, 9.07], [2.39, 15.77, 9.25], [4.51, 16.41, 9.15], [1.42, 10.68, 9.71], [3.52, 11.53, 9.85], [1.42, 12.41, 9.91], [3.52, 17.21, 10.44], [5.63, 18.08, 10.58], [4.6, 9.7, 10.66], [4.6, 13.21, 11.05], [2.48, 13.88, 11.12], [4.6, 15.5, 11.3], [2.48, 16.17, 11.38], [3.56, 10.44, 11.81], [1.45, 11.29, 11.91], [3.56, 12.16, 12.0], [5.68, 16.97, 12.55], [3.57, 17.83, 12.65], [2.53, 9.46, 12.75], [2.53, 12.96, 13.14], [4.65, 13.63, 13.22], [2.53, 15.26, 13.4], [4.64, 15.92, 13.47], [1.5, 10.2, 13.92], [3.61, 11.05, 14.01], [1.5, 11.91, 14.11], [3.61, 16.73, 14.64], [5.73, 17.58, 14.72], [3.6, 18.45, 14.86], [4.69, 12.7, 15.26], [2.58, 13.41, 15.31], [4.69, 14.99, 15.47], [2.55, 15.69, 15.59], [3.69, 9.95, 16.16], [1.58, 10.81, 16.05], [3.68, 11.66, 16.32], [5.78, 16.51, 16.9], [3.68, 17.29, 16.72], [5.72, 18.19, 16.92], [2.58, 12.54, 17.27], [4.75, 13.18, 17.41], [2.62, 14.74, 17.59], [4.68, 15.4, 17.55], [1.21, 0.91, 30.77], [2.62, 0.91, 30.77], [1.23, 0.92, 27.26], [1.94, 2.15, 27.26], [1.21, 0.91, 23.85], [2.63, 0.91, 23.85], [1.23, 0.91, 20.48], [1.93, 2.13, 20.5], [3.32, 2.14, 30.77], [0.5, 2.14, 30.77], [3.35, 2.15, 27.26], [4.05, 3.38, 27.26], [3.33, 2.14, 23.85], [0.51, 2.14, 23.85], [3.34, 2.13, 20.51], [4.04, 3.36, 20.54], [3.32, 4.6, 30.77], [4.73, 4.6, 30.77], [3.34, 4.61, 27.26], [4.05, 5.84, 27.26], [3.34, 4.6, 23.85], [4.75, 4.61, 23.85], [3.34, 4.59, 20.54], [4.04, 5.83, 20.53], [1.2, 3.37, 30.77], [2.62, 3.37, 30.77], [1.23, 3.38, 27.26], [1.93, 4.61, 27.26], [1.21, 3.37, 23.86], [2.63, 3.38, 23.85], [1.22, 3.36, 20.53], [1.93, 4.6, 20.55], [3.31, 7.06, 30.77], [4.73, 7.06, 30.77], [3.34, 7.07, 27.26], [4.04, 8.3, 27.26], [3.33, 7.07, 23.83], [4.74, 7.07, 23.82], [3.34, 7.06, 20.51], [4.03, 8.29, 20.46], [1.2, 5.83, 30.77], [2.61, 5.83, 30.77], [1.22, 5.84, 27.26], [1.93, 7.07, 27.26], [1.22, 5.84, 23.84], [2.63, 5.84, 23.84], [1.22, 5.83, 20.56], [1.92, 7.06, 20.53], [3.31, 9.52, 30.77], [4.72, 9.52, 30.77], [3.33, 9.53, 27.26], [4.04, 10.76, 27.26], [3.33, 9.53, 23.78], [4.74, 9.53, 23.78], [3.33, 9.51, 20.38], [4.03, 10.74, 20.29], [1.19, 8.29, 30.77], [2.61, 8.29, 30.77], [1.22, 8.3, 27.26], [1.92, 9.53, 27.26], [1.21, 8.3, 23.81], [2.62, 8.29, 23.81], [1.22, 8.29, 20.46], [1.92, 9.51, 20.37], [3.3, 11.98, 30.77], [4.72, 11.98, 30.77], [3.33, 11.99, 27.26], [4.03, 13.22, 27.26], [3.32, 11.99, 23.72], [4.74, 11.99, 23.72], [3.32, 11.96, 20.19], [4.03, 13.2, 20.09], [5.42, 10.75, 30.77], [2.6, 10.75, 30.77], [1.21, 10.76, 27.26], [1.92, 11.99, 27.26], [5.44, 10.76, 23.75], [2.62, 10.75, 23.74], [5.44, 10.73, 20.28], [1.91, 11.96, 20.19], [3.3, 14.44, 30.77], [4.71, 14.44, 30.77], [3.32, 14.45, 27.26], [4.03, 15.68, 27.26], [3.31, 14.44, 23.73], [4.73, 14.45, 23.72], [3.32, 14.45, 20.15], [4.02, 15.67, 20.33], [5.42, 13.21, 30.77], [2.6, 13.21, 30.77], [5.44, 13.22, 27.26], [1.91, 14.45, 27.26], [5.44, 13.22, 23.71], [2.61, 13.21, 23.72], [5.43, 13.2, 20.09], [1.91, 14.45, 20.14], [3.29, 16.9, 30.77], [4.71, 16.9, 30.77], [3.32, 16.91, 27.26], [4.02, 18.14, 27.26], [3.3, 16.91, 23.79], [4.71, 16.9, 23.79], [3.31, 16.9, 20.42], [4.01, 18.13, 20.46], [5.41, 15.67, 30.77], [2.59, 15.67, 30.77], [5.44, 15.68, 27.26], [6.14, 16.91, 27.26], [5.43, 15.68, 23.76], [2.6, 15.67, 23.76], [5.43, 15.68, 20.32], [6.14, 16.9, 20.42], [5.41, 18.13, 30.77], [2.59, 18.13, 30.77], [5.43, 18.14, 27.26], [4.06, 0.92, 27.26], [5.41, 18.13, 23.83], [2.59, 18.13, 23.82], [5.43, 18.13, 20.46], [4.05, 0.91, 20.48]], "relaxed_positions_A": [[0.35, 1.73, 7.63], [2.38, 2.53, 7.87], [4.57, 3.37, 7.84], [2.45, 8.23, 8.38], [4.5, 9.15, 8.56], [3.47, 0.68, 8.33], [3.49, 4.26, 8.82], [1.37, 4.86, 9.07], [3.47, 6.54, 9.25], [1.36, 7.19, 9.15], [2.5, 1.45, 9.71], [0.37, 2.31, 9.85], [2.49, 3.18, 9.91], [4.6, 7.98, 10.44], [2.48, 8.86, 10.58], [1.44, 0.48, 10.66], [1.44, 3.98, 11.05], [3.56, 4.66, 11.12], [1.44, 6.28, 11.3], [3.55, 6.95, 11.38], [0.41, 1.22, 11.81], [2.53, 2.07, 11.91], [0.41, 2.93, 12.0], [2.53, 7.75, 12.55], [4.64, 8.61, 12.65], [3.6, 0.24, 12.75], [3.6, 3.74, 13.15], [1.49, 4.41, 13.22], [3.6, 6.03, 13.39], [1.48, 6.7, 13.47], [2.57, 0.97, 13.93], [0.45, 1.82, 14.02], [2.57, 2.68, 14.12], [4.68, 7.5, 14.64], [2.57, 8.35, 14.73], [4.67, 9.22, 14.89], [1.52, 3.47, 15.26], [3.65, 4.18, 15.31], [1.52, 5.77, 15.48], [3.62, 6.47, 15.58], [0.52, 0.73, 16.19], [2.64, 1.58, 16.09], [0.52, 2.43, 16.36], [2.61, 7.29, 16.95], [4.73, 8.05, 16.75], [2.55, 8.96, 16.93], [3.66, 3.33, 17.34], [1.6, 3.98, 17.36], [3.71, 5.52, 17.53], [1.53, 6.14, 17.62], [3.51, 10.96, 7.63], [5.54, 11.76, 7.87], [3.5, 12.6, 7.84], [5.61, 17.45, 8.38], [3.42, 18.37, 8.56], [2.39, 9.9, 8.33], [2.41, 13.49, 8.82], [4.52, 14.08, 9.07], [2.39, 15.77, 9.25], [4.51, 16.41, 9.15], [1.42, 10.68, 9.71], [3.52, 11.53, 9.85], [1.42, 12.41, 9.91], [3.52, 17.21, 10.44], [5.63, 18.08, 10.58], [4.6, 9.7, 10.66], [4.6, 13.21, 11.05], [2.48, 13.88, 11.12], [4.6, 15.5, 11.3], [2.48, 16.17, 11.38], [3.56, 10.44, 11.81], [1.45, 11.29, 11.91], [3.56, 12.16, 12.0], [5.68, 16.97, 12.55], [3.57, 17.83, 12.65], [2.53, 9.46, 12.75], [2.52, 12.96, 13.15], [4.65, 13.63, 13.22], [2.53, 15.25, 13.39], [4.63, 15.92, 13.47], [1.5, 10.19, 13.93], [3.61, 11.05, 14.03], [1.5, 11.9, 14.12], [3.6, 16.73, 14.64], [5.72, 17.57, 14.74], [3.59, 18.45, 14.88], [4.68, 12.7, 15.28], [2.58, 13.4, 15.31], [4.68, 14.99, 15.48], [2.54, 15.69, 15.6], [3.68, 9.95, 16.19], [1.57, 10.8, 16.09], [3.68, 11.65, 16.36], [5.77, 16.52, 16.95], [3.65, 17.28, 16.75], [5.7, 18.19, 16.93], [2.53, 12.52, 17.28], [4.73, 13.18, 17.45], [2.6, 14.73, 17.61], [4.64, 15.4, 17.56], [1.05, 0.92, 30.64], [2.46, 0.92, 30.64], [1.08, 0.94, 27.14], [1.78, 2.17, 27.14], [1.28, 0.93, 23.82], [2.69, 0.93, 23.82], [1.17, 0.92, 20.5], [1.87, 2.15, 20.53], [3.17, 2.15, 30.64], [0.35, 2.15, 30.64], [3.19, 2.17, 27.14], [3.89, 3.4, 27.14], [3.4, 2.16, 23.83], [0.57, 2.16, 23.83], [3.28, 2.15, 20.54], [3.98, 3.38, 20.57], [3.16, 4.61, 30.64], [4.57, 4.61, 30.64], [3.19, 4.63, 27.14], [3.89, 5.86, 27.14], [3.39, 4.62, 23.85], [4.8, 4.62, 23.85], [3.28, 4.61, 20.56], [3.98, 5.85, 20.54], [1.05, 3.38, 30.64], [2.46, 3.38, 30.64], [1.07, 3.4, 27.14], [1.77, 4.63, 27.14], [1.28, 3.39, 23.85], [2.69, 3.39, 23.85], [1.16, 3.38, 20.55], [1.87, 4.61, 20.57], [3.16, 7.07, 30.64], [4.57, 7.07, 30.64], [3.18, 7.09, 27.14], [3.88, 8.32, 27.14], [3.39, 7.08, 23.82], [4.8, 7.08, 23.82], [3.27, 7.08, 20.51], [3.98, 8.3, 20.45], [1.04, 5.84, 30.64], [2.46, 5.84, 30.64], [1.07, 5.86, 27.14], [1.77, 7.09, 27.14], [1.27, 5.85, 23.84], [2.68, 5.85, 23.84], [1.16, 5.84, 20.57], [1.86, 7.07, 20.53], [3.15, 9.53, 30.64], [4.56, 9.53, 30.64], [3.18, 9.55, 27.14], [3.88, 10.78, 27.14], [3.38, 9.54, 23.75], [4.79, 9.54, 23.75], [3.26, 9.53, 20.38], [3.96, 10.76, 20.28], [1.04, 8.3, 30.64], [2.45, 8.3, 30.64], [1.06, 8.32, 27.14], [1.76, 9.55, 27.14], [1.26, 8.31, 23.79], [2.68, 8.31, 23.79], [1.15, 8.3, 20.46], [1.85, 9.53, 20.39], [3.15, 11.99, 30.64], [4.56, 11.99, 30.64], [3.17, 12.01, 27.14], [3.87, 13.24, 27.14], [3.37, 12.0, 23.68], [4.79, 12.0, 23.68], [3.25, 11.97, 20.14], [3.97, 13.21, 19.94], [5.27, 10.76, 30.64], [2.45, 10.76, 30.64], [1.06, 10.78, 27.14], [1.76, 12.01, 27.14], [5.5, 10.77, 23.71], [2.67, 10.77, 23.71], [5.38, 10.76, 20.29], [1.85, 11.97, 20.14], [3.14, 14.45, 30.64], [4.56, 14.45, 30.64], [3.17, 14.47, 27.14], [3.87, 15.7, 27.14], [3.37, 14.46, 23.69], [4.78, 14.46, 23.69], [3.26, 14.47, 20.0], [3.97, 15.69, 20.27], [5.26, 13.22, 30.64], [2.44, 13.22, 30.64], [5.29, 13.24, 27.14], [1.75, 14.47, 27.14], [5.49, 13.23, 23.67], [2.67, 13.23, 23.67], [5.38, 13.21, 19.94], [1.84, 14.47, 19.99], [3.14, 16.91, 30.64], [4.55, 16.91, 30.64], [3.16, 16.93, 27.14], [3.86, 18.16, 27.14], [3.37, 16.92, 23.76], [4.78, 16.92, 23.76], [3.26, 16.91, 20.42], [3.96, 18.14, 20.48], [5.26, 15.68, 30.64], [2.44, 15.68, 30.64], [5.28, 15.7, 27.14], [5.98, 16.93, 27.14], [5.48, 15.69, 23.72], [2.66, 15.69, 23.72], [5.37, 15.7, 20.27], [6.08, 16.91, 20.42], [5.25, 18.14, 30.64], [2.43, 18.14, 30.64], [5.28, 18.16, 27.14], [3.9, 0.94, 27.14], [5.48, 18.15, 23.79], [2.66, 18.15, 23.79], [5.37, 18.14, 20.48], [3.99, 0.92, 20.51]], "largest_force_eV_per_A": 0.163}, "notes_on_the_results": {"warnings": ["C has few states at its Fermi level, which its faces, strain or doping can therefore move, and it's calculated without spin–orbit coupling. On this k-mesh its slab shows a gap of 0.30 eV, within which that level is unsure, and the standard errors allow half of it."]}, "run_times": ["structure search with the learned potential PET-MAD and D3 (220 atoms): 1,507 s on 16 vCPUs (AMD EPYC).", "r²SCAN+rVV10 relaxation of a slab in our DFT code, 7 runs (100 to 220 atoms): 96 to 1,134 s each on 16 vCPUs (AMD EPYC, Intel Xeon).", "r²SCAN+rVV10 single point of a slab in our DFT code, 3 runs (220 atoms): 376 to 549 s each on 60 vCPUs (AMD EPYC, Intel Xeon).", "r²SCAN+rVV10 single point of a slab in our DFT code, 4 runs (100 to 120 atoms): 169 to 207 s each on 16 vCPUs (AMD EPYC)."]}